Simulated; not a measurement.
{"formula": "La3CoAg2", "space_group": "Cmmm", "property": "magnetic ground state among collinear orders", "method": {"name": "r²SCAN", "program": "dft", "known_error": "On metals of V to Ni other than oxides and halides in our tests, it told rightly whether a magnet has a net moment or is an antiferromagnet in 82 of 96, made strong magnets' net moments 14% too large on average, and gave moments to 13 of 22 that have no magnetic order. Its competing phases and elements may have used any of our builds. Put on one zero, their energies agreed within 0.13 meV per atom in nine of ten, but about one magnetic run in fifty ended in another state."}, "notes": ["r²SCAN puts the magnetic metals Cr, Fe and Co too low in energy beside many of their compounds, so one that has been made can seem unstable, most of all where that element is among its competing phases."], "values": {"magnetic_order": "none", "kind_of_order_is_decided_in_this_method": true, "net_moment_μB_per_formula_unit": 0.0}, "structure": {"cell": {"a": 5.164, "b": 16.027, "c": 3.864}, "sites": [["La", "2a", 0, 0, 0], ["La", "4j", 0, 0.3648, 0.5], ["Co", "2b", 0.5, 0, 0], ["Ag", "4i", 0, 0.2047, 0]], "relaxed_in": "r²SCAN", "starting_structure": "a calculated one from the Alexandria database"}, "ground_state": {"method": "r²SCAN", "program": "dft", "energy_above_hull_meV_per_atom": 66}, "notes_on_the_results": {"notes": ["No lower state came from starting with parallel or opposed spins."]}}